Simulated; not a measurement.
{"formula": "Zr3Rh2PdZnIn2", "space_group": "Amm2", "property": "Bader charges", "method": {"name": "r²SCAN, with Bader's analysis of the density", "program": "our DFT code", "known_error": "In our tests on over 100 crystals, our DFT code's and VASP's mean charges of an element differed by 0.01 e in the median, and by about 0.3 e at most, in perchlorates, where our DFT code's match a calculation with all the electrons."}, "notes": ["A Bader charge is not an oxidation state: in a salt it's usually smaller, and in an alloy it also counts how the atoms share the space.", "Our own script averages the atoms' charges, and gives any maximum of the density on a bond between two like atoms of a non-metal or metalloid to those atoms.", "Electrons between the atoms, as in an electride, count as an atom's unless the density has a maximum there."], "structure": {"cell": {"a": 3.411, "b": 12.958, "c": 7.478}, "sites": [["Zr", "2a", 0, 0, 0], ["Zr", "4d", 0, 0.194, 0.3675], ["Rh", "4e", 0.5, 0.1653, 0.084], ["Pd", "2a", 0, 0, 0.5566], ["Zn", "2b", 0.5, 0, 0.3023], ["In", "4e", 0.5, 0.1322, 0.7153]], "relaxed_in": "r²SCAN", "starting_structure": "a calculated one from the Open Quantum Materials Database"}, "values": {"mean_charges_e": {"Zr": 1.59, "Rh": -1.64, "Pd": -1.12, "Zn": -0.18, "In": -0.1}, "mean_basin_volumes_Å3": {"Zr": 14.6, "Rh": 22.9, "Pd": 20.2, "Zn": 15.0, "In": 20.2}}, "ground_state": {"method": "r²SCAN", "program": "our DFT code", "energy_above_hull_meV_per_atom": 9, "magnetic_order": "none"}, "run_times": {"this_property": ["Our DFT code, r²SCAN single point with Bader charges (9 atoms, 540 k-points): 52 s on 4 vCPUs (AMD EPYC)."]}}